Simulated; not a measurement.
{"material": "amorphous Y₀.₇P₀.₃O₁.₈ on SiGe", "family": "amorphous insulators on silicon, germanium and other cubic channels", "design": {"channel": "SiGe", "host": "Y", "guest": "P", "share": 0.3, "nitrogen": 0}, "what": "one cell of amorphous Y₀.₇P₀.₃O₁.₈", "formula": "Y25O65P11", "method": "Quenched from the melt with the learned potential PET-MAD, which also gave the vibrations, and relaxed with its cell in r²SCAN (our DFT code). The gap with vibrations is from one snapshot, so its difference from the gap at rest is noisy. A gap is at Γ. It passes over one filled level for every 20 anions, and up to as many empty ones that are spread over fewer than ten atoms. The optical permittivity is from r²SCAN in VASP.", "check_against_measurements": {"summary": "This method failed its check, against internal photoemission from one group on 12 channels and photoemission from seven groups on silicon. Between channels, a change in the insulator's conduction edge over the channel's valence edge was 0.68 eV off (root mean square), where 0.5 was allowed and predicting no change gives 0.70. A change of insulator was 0.69 eV off for electrons, against 0.64, and 0.87 for holes, against 0.92. Without silica, both were about twice as far off as predicting no change. Against internal photoemission, the conduction edges of insulators other than silica lay 0.5 eV too low on silicon, on average, and 0.5 eV too high on germanium. Barriers for holes were 0.7 eV too high on average, and Al₂O₃'s and HfO₂'s on silicon 0.9 to 2.3 eV too high. Nine of the alloy channels weren't compared, SiGe among them. The channel's gap, which the barrier for electrons subtracts, is unchecked, as are the density, the permittivity and the bonds.", "properties": {}}, "caveats": ["By our own rule, a cell is partly crystallised if its cations' strongest Bragg peak is over half a perfect crystal's. Glassy ones have 0.15 to 0.4 of it, and some lie between.", "The hybrid's gaps of these glasses can miss those of real films by about 2 eV either way. Silica's is 9.9 eV against a measured 8.9 (Afanas'ev and Stesmans, 2000)."], "quench_ps": 13.8, "partly_crystallised": false, "density_g_cm3": 4.199, "optical_permittivity_zz": 3.189, "gap_ev": {"r2scan": 5.058, "hse06": 6.1, "dielectric_dependent_pbe0": 7.441, "dielectric_dependent_pbe0_with_vibrations": 7.315}, "cations": {"P": {"anions_around": 4.0, "median_bond_angstrom": 1.539}, "Y": {"anions_around": 6.56, "median_bond_angstrom": 2.323}}, "largest_force_left_ev_angstrom": 0.05, "structure_from_learned_potential": {"lattice_angstrom": [[11.268, 0.0, 0.0], [0.0, 11.268, 0.0], [0.0, 0.0, 11.268]], "sites_fractional": [["P", 0.7077, 0.0274, 0.7866], ["Y", 0.4905, 0.8323, 0.3537], ["Y", 0.8565, 0.9618, 0.0692], ["O", 0.4933, 0.2704, 0.5351], ["Y", 0.116, 0.3753, 0.3713], ["O", 0.2713, 0.2912, 0.3074], ["O", 0.2465, 0.9384, 0.6105], ["Y", 0.3511, 0.3382, 0.6712], ["O", 0.256, 0.873, 0.0519], ["O", 0.506, 0.2385, 0.2655], ["O", 0.9974, 0.2729, 0.2085], ["P", 0.1305, 0.8695, 0.0009], ["O", 0.278, 0.5434, 0.379], ["O", 0.9944, 0.7092, 0.7072], ["O", 0.3287, 0.0834, 0.4613], ["Y", 0.681, 0.3053, 0.5979], ["O", 0.584, 0.4901, 0.9547], ["Y", 0.6715, 0.5552, 0.2796], ["P", 0.6838, 0.7692, 0.0381], ["P", 0.0507, 0.5588, 0.1829], ["O", 0.4707, 0.0909, 0.9932], ["Y", 0.4574, 0.6176, 0.8617], ["O", 0.7236, 0.1362, 0.7086], ["O", 0.9782, 0.5371, 0.5649], ["O", 0.9644, 0.2867, 0.4546], ["O", 0.2015, 0.2678, 0.7806], ["O", 0.5325, 0.9422, 0.5281], ["Y", 0.2252, 0.4041, 0.9474], ["P", 0.8026, 0.9736, 0.3306], ["O", 0.7639, 0.0518, 0.9072], ["Y", 0.3321, 0.1677, 0.1798], ["Y", 0.5526, 0.3468, 0.1014], ["P", 0.4623, 0.1034, 0.8588], ["O", 0.3455, 0.76, 0.8024], ["O", 0.7209, 0.3889, 0.1956], ["O", 0.8046, 0.6748, 0.5979], ["P", 0.9426, 0.6653, 0.5866], ["P", 0.2181, 0.0161, 0.4985], ["O", 0.1021, 0.7503, 0.9371], ["Y", 0.046, 0.8203, 0.3179], ["O", 0.9659, 0.5854, 0.0826], ["O", 0.9842, 0.5142, 0.2927], ["Y", 0.7043, 0.8472, 0.5496], ["O", 0.0356, 0.3107, 0.9843], ["O", 0.6726, 0.9459, 0.3565], ["O", 0.752, 0.9179, 0.726], ["O", 0.8714, 0.3145, 0.6854], ["Y", 0.9344, 0.6364, 0.9011], ["Y", 0.1903, 0.6572, 0.7717], ["O", 0.8028, 0.7851, 0.9686], ["O", 0.8662, 0.9752, 0.4525], ["O", 0.9334, 0.1364, 0.0441], ["O", 0.3677, 0.7321, 0.4665], ["O", 0.4226, 0.5267, 0.5405], ["Y", 0.8231, 0.283, 0.3152], ["O", 0.566, 0.7398, 0.6735], ["O", 0.6643, 0.8918, 0.0996], ["Y", 0.3248, 0.5987, 0.178], ["Y", 0.8775, 0.2265, 0.8641], ["O", 0.4772, 0.2238, 0.8052], ["O", 0.3575, 0.0335, 0.8086], ["O", 0.3231, 0.5777, 0.9935], ["O", 0.1181, 0.0973, 0.5487], ["O", 0.6159, 0.4523, 0.7389], ["O", 0.4397, 0.7484, 0.1936], ["O", 0.701, 0.3156, 0.9049], ["O", 0.6803, 0.4442, 0.4535], ["Y", 0.1605, 0.0761, 0.7586], ["O", 0.7876, 0.5183, 0.8619], ["P", 0.318, 0.6085, 0.4945], ["P", 0.0341, 0.2203, 0.0885], ["O", 0.0752, 0.5083, 0.8308], ["Y", 0.4222, 0.3784, 0.3815], ["O", 0.4426, 0.9954, 0.2442], ["Y", 0.9154, 0.14, 0.5676], ["O", 0.6985, 0.669, 0.1256], ["O", 0.5665, 0.0107, 0.8066], ["O", 0.2057, 0.3682, 0.5479], ["Y", 0.6195, 0.5875, 0.5763], ["O", 0.1704, 0.9416, 0.3945], ["O", 0.1524, 0.4716, 0.1498], ["Y", 0.4269, 0.8777, 0.6792], ["O", 0.6305, 0.7043, 0.418], ["O", 0.5722, 0.7569, 0.9598], ["O", 0.8625, 0.8719, 0.2593], ["O", 0.2185, 0.6231, 0.5823], ["O", 0.9766, 0.1128, 0.7488], ["O", 0.3656, 0.3138, 0.0548], ["O", 0.7273, 0.1823, 0.4601], ["P", 0.6762, 0.4432, 0.8655], ["O", 0.4913, 0.4913, 0.2318], ["O", 0.1087, 0.9678, 0.9108], ["Y", 0.0535, 0.3913, 0.6683], ["O", 0.152, 0.1562, 0.0988], ["O", 0.9805, 0.7458, 0.4834], ["O", 0.8164, 0.0822, 0.2498], ["Y", 0.5327, 0.1092, 0.4141], ["O", 0.1234, 0.6735, 0.2191], ["O", 0.3269, 0.4916, 0.7815], ["Y", 0.4498, 0.8969, 0.0753], ["O", 0.039, 0.8845, 0.1049]]}, "structure_after_r2scan": {"lattice_angstrom": [[11.111, 0.046, -0.139], [0.046, 11.668, -0.11], [-0.139, -0.11, 10.995]], "sites_fractional": [["P", 0.7056, 0.0353, 0.7852], ["Y", 0.4919, 0.8296, 0.347], ["Y", 0.8676, 0.9617, 0.062], ["O", 0.4897, 0.2702, 0.5357], ["Y", 0.1209, 0.3653, 0.3679], ["O", 0.2829, 0.2817, 0.3111], ["O", 0.2494, 0.9425, 0.6246], ["Y", 0.3451, 0.3342, 0.6728], ["O", 0.2574, 0.8903, 0.0354], ["O", 0.5192, 0.2371, 0.2606], ["O", 0.0085, 0.265, 0.2128], ["P", 0.1271, 0.8677, 0.9986], ["O", 0.2727, 0.516, 0.3718], ["O", 0.999, 0.7112, 0.7085], ["O", 0.3263, 0.0832, 0.4741], ["Y", 0.6774, 0.311, 0.5952], ["O", 0.5907, 0.4989, 0.9643], ["Y", 0.6827, 0.5528, 0.2731], ["P", 0.6882, 0.7739, 0.0358], ["P", 0.0536, 0.5572, 0.1892], ["O", 0.4899, 0.1055, 0.0039], ["Y", 0.4537, 0.6147, 0.8732], ["O", 0.7145, 0.142, 0.7101], ["O", 0.9739, 0.5396, 0.5694], ["O", 0.9622, 0.2849, 0.4575], ["O", 0.1959, 0.269, 0.7847], ["O", 0.5262, 0.9356, 0.5248], ["Y", 0.2217, 0.4088, 0.95], ["P", 0.8051, 0.9718, 0.3292], ["O", 0.762, 0.0587, 0.9105], ["Y", 0.341, 0.1705, 0.1718], ["Y", 0.5577, 0.3435, 0.0938], ["P", 0.4626, 0.1059, 0.8676], ["O", 0.3481, 0.7536, 0.7982], ["O", 0.7295, 0.3869, 0.1928], ["O", 0.7996, 0.6722, 0.613], ["P", 0.9372, 0.6636, 0.59], ["P", 0.2175, 0.016, 0.5105], ["O", 0.1085, 0.748, 0.9379], ["Y", 0.0472, 0.8169, 0.3241], ["O", 0.9652, 0.5897, 0.0885], ["O", 0.989, 0.5075, 0.2966], ["Y", 0.7064, 0.8412, 0.5483], ["O", 0.0282, 0.3122, 0.9857], ["O", 0.6748, 0.9441, 0.3576], ["O", 0.7517, 0.9302, 0.7216], ["O", 0.8627, 0.3148, 0.6883], ["Y", 0.9373, 0.6369, 0.9021], ["Y", 0.1922, 0.6508, 0.7638], ["O", 0.8085, 0.7849, 0.9664], ["O", 0.8733, 0.9782, 0.4532], ["O", 0.9336, 0.1382, 0.0452], ["O", 0.3597, 0.7054, 0.4112], ["O", 0.423, 0.5311, 0.5351], ["Y", 0.8223, 0.2703, 0.3098], ["O", 0.5689, 0.7482, 0.6628], ["O", 0.6698, 0.8953, 0.0943], ["Y", 0.3309, 0.6053, 0.1876], ["Y", 0.8677, 0.2314, 0.8686], ["O", 0.4675, 0.2163, 0.8026], ["O", 0.3541, 0.03, 0.8374], ["O", 0.3196, 0.5777, 0.9984], ["O", 0.1159, 0.0949, 0.5609], ["O", 0.6137, 0.46, 0.741], ["O", 0.4392, 0.7573, 0.1748], ["O", 0.6896, 0.3218, 0.9066], ["O", 0.665, 0.4446, 0.4514], ["Y", 0.1541, 0.0808, 0.7754], ["O", 0.7962, 0.509, 0.8687], ["P", 0.315, 0.5989, 0.4764], ["P", 0.0373, 0.2198, 0.0851], ["O", 0.0748, 0.5108, 0.8305], ["Y", 0.4395, 0.3777, 0.376], ["O", 0.4433, 0.9971, 0.2441], ["Y", 0.9113, 0.1412, 0.5686], ["O", 0.7004, 0.6795, 0.1274], ["O", 0.5635, 0.0146, 0.8072], ["O", 0.1967, 0.3716, 0.5534], ["Y", 0.6157, 0.5913, 0.575], ["O", 0.1687, 0.9395, 0.4052], ["O", 0.1546, 0.4738, 0.1477], ["Y", 0.4325, 0.8797, 0.692], ["O", 0.634, 0.7017, 0.4123], ["O", 0.5761, 0.7609, 0.9508], ["O", 0.8652, 0.873, 0.2563], ["O", 0.2208, 0.6339, 0.5655], ["O", 0.9705, 0.1199, 0.7557], ["O", 0.3674, 0.3168, 0.0508], ["O", 0.7257, 0.1832, 0.4596], ["P", 0.6771, 0.4481, 0.87], ["O", 0.4989, 0.4931, 0.2263], ["O", 0.0748, 0.9579, 0.9118], ["Y", 0.0434, 0.3899, 0.6689], ["O", 0.1585, 0.1591, 0.0813], ["O", 0.9606, 0.7404, 0.4813], ["O", 0.8164, 0.0759, 0.247], ["Y", 0.5275, 0.1041, 0.4158], ["O", 0.1263, 0.6674, 0.2328], ["O", 0.3268, 0.4901, 0.7804], ["Y", 0.4523, 0.9042, 0.0665], ["O", 0.0472, 0.8766, 0.1143]]}, "run_times": ["r²SCAN and HSE06 on the channel's crystal in our DFT code (8 atoms): 40 s on 16 vCPUs (AMD EPYC).", "melt, quench and vibrations of the glass with PET-MAD, 6 runs (101 atoms): 1,452 to 2,289 s each on 4 vCPUs (AMD EPYC).", "r²SCAN relaxation of the glass in our DFT code, 6 runs (101 atoms): 129 to 437 s each on 16 vCPUs (AMD EPYC).", "levels of the glass in our DFT code, once with HSE06 and twice with dielectric-dependent PBE0, 6 runs (101 atoms): 184 to 382 s each on 16 vCPUs (AMD EPYC).", "melt and quench of the insulator on the channel with PET-MAD, 10 runs (216 atoms): 576 to 1,354 s each on 16 vCPUs (AMD EPYC, Intel Xeon).", "r²SCAN relaxation of the stack in our DFT code, 10 runs (216 atoms): 161 to 466 s each on 16 vCPUs (AMD EPYC, Intel Xeon)."]}